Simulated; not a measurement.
{"formula": "Ag2Cu2F7", "space_group": "Fd-3m", "property": "magnetic moments under pressure", "method": {"name": "r²SCAN, from cells of slightly less and more volume with the shape and atoms relaxed, at 0 K", "program": "dft", "known_error": "In our tests of r²SCAN on three strongly magnetic metals, the net moment's fall with pressure was within 12% of the measured one in two of them, but three times too small in YFe₂, and in 29 crystals whose d ln m/d ln V was 1 or more, another meta-GGA found no magnetic order in half, and typically differed by a factor of two in the rest."}, "notes": ["The remaining notes are on the crystal's structure and ground state.", "Without a U, r²SCAN can turn an insulating oxide or halide with moments into a metal.", "r²SCAN can give a metal moments that are too large, or that the real one lacks, and can choose the wrong order."], "caution": "Some of these results are doubtful; see the notes after them.", "structure": {"origin_choice": 2, "cell": {"a": 10.357}, "sites": [["Ag", "16c", 0, 0, 0], ["Cu", "16d", 0.5, 0.5, 0.5], ["F", "8a", 0.125, 0.125, 0.125], ["F", "48f", 0.4317, 0.125, 0.125]], "relaxed_in": "r²SCAN", "starting_structure": "a calculated one from the Alexandria database"}, "values": {"log_moment_slope_with_log_volume": 0.01, "hydrostatic_bulk_modulus_GPa": 98.4}, "ground_state": {"method": "r²SCAN", "program": "dft", "energy_above_hull_meV_per_atom": 0, "magnetic_order": "ferromagnetic"}, "notes_on_the_results": {"notes": ["With 2% less and more volume (steps of 0.02 in ln V), and the shape and atoms relaxed, in the same magnetic order, the pressure changes by +2.06 and −1.88 GPa, which is a bulk modulus of 98.4 GPa.", "The integral of the spin density's size, which is 0.29 μB per atom, changes by −0.02% when squeezed and by +0.03% when stretched, so d ln m/d ln V is 0.01. The net moment doesn't change.", "Its elastic constants didn't settle whether the structure is mechanically stable, and these results are for it with its symmetry kept."]}, "run_times": {"this_property": ["r²SCAN relaxation in a fixed cell, 3 runs (22 atoms, 7×7×7 k-mesh, spin-polarised): from 20 s to 57 s (both of those: 3 steps) on 16 vCPUs, summing to 1.9 min."]}}